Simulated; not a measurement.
{"formula": "CaLaCuAl7", "space_group": "P4mm", "property": "optical response and colour of a metal", "method": {"name": "r²SCAN", "program": "dft", "known_error": "In our tests on 21 metals, its reflectance near 633 nm missed the measured one by 4 percentage points in the median, but by 19 to 28 in copper, TiN and AuAl₂, and in an earlier test by 38 in VN."}, "notes": ["The spectrum is that of independent particles, without local fields or spin–orbit coupling. The free electrons' damping isn't calculated, but taken as 0.1 eV. The transitions between bands are smeared by 0.1 eV, and their lifetimes, which would smooth peaks and dips, are left out.", "A reflectance is a flat surface's at normal incidence, and the colour is that of its mirror reflection in daylight. They and ε are means over polarisations. The film is free-standing and has that mean ε, and the sunlight is AM1.5G. The sphere is far smaller than the wavelength, and a value for a range is a mean over photon energy. The dip is the lowest clear local minimum from 390 to 750 nm, and its place is only rough.", "r²SCAN misplaces the f levels of La, so the transitions from or to them are unreliable.", "The lowest plasmon is taken as the first energy at which ε₁ rises through zero with an ε₂ under 2, or under 5 if that zero is sharp. The strongest peak of energy loss can lie far higher. Over 8 eV ε₁ often grazes zero, so the plasmon can be many eV wide, and another zero could have counted. Its energy hasn't been tested against measurement."], "structure": {"cell": {"a": 4.257, "c": 11.062}, "sites": [["Ca", "1a", 0, 0, 0], ["La", "1b", 0.5, 0.5, 0.4904], ["Cu", "1b", 0.5, 0.5, 0.1194], ["Al", "1a", 0, 0, 0.3795], ["Al", "1a", 0, 0, 0.6104], ["Al", "1b", 0.5, 0.5, 0.9023], ["Al", "2c", 0.5, 0, 0.2329], ["Al", "2c", 0.5, 0, 0.7532]], "relaxed_in": "r²SCAN", "starting_structure": "a calculated one, made by putting other elements into a structure from the Materials Project or the Crystallography Open Database and relaxing it with the learned potential PET-OMat"}, "values": {"unscreened_plasma_energy_of_free_electrons_eV": 3.31, "least_unscreened_plasma_energy_over_polarisations_eV": 1.99, "polarisation_of_plasmon_and_onset": "across c", "lowest_plasmon_eV": 13.63, "interband_onset_eV": null, "reflectance_percent": {"450 nm": 63, "550 nm": 64, "633 nm": 61, "650 nm": 60}, "permittivity_at_633_nm": {"ε1": 0.01, "ε2": 33}, "dip_in_reflectance": {"wavelength_nm": 740, "reflectance_percent": 58}, "interband_ε2": {"0.5 eV": 74, "0.75 eV": 53, "1 eV": 47, "1.25 eV": 38, "1.5 eV": 30, "2 eV": 33, "3 eV": 17, "5 eV": 6.0}, "colour_CIELAB": {"L*": 83, "a*": 0, "b*": 0, "C*": 0}, "sunlight_absorbed_by_an_opaque_piece_percent": 37, "daylight_through_a_10_nm_film_percent": 15, "width_of_hyperbolic_range_eV": 0.0, "absorption_of_a_small_sphere_in_water_um2_per_um3": {"400 to 700 nm": 11, "700 to 1350 nm": 4.1}, "mean_interband_ε2_from_800_to_2500_nm": 46}, "ground_state": {"method": "r²SCAN", "program": "dft", "energy_above_hull_meV_per_atom": 3, "magnetic_order": "none"}, "notes_on_the_results": {"notes": ["The free electrons' plasma energy is 3.31 eV (3.8 across c and 2.0 along c). The plasmon is given for light polarised across c, where the crystal conducts best. That polarisation's ε₁ first rises through zero at 0.91 eV, but with an ε₂ of 46 that is too damped to count as a plasmon. The lowest zero that is sharp, or has little loss, is the plasmon at 13.63 eV.", "For light polarised across c, the ε₂ of the transitions between bands is already over 1 at 0.3 eV, the lowest energy that is looked at, so no onset is given. A clear window, in which it stays under 1 just above the plasmon, is looked for only where the plasmon lies under 5 eV.", "At 633 nm, by axis, ε is −0.23 + 36i across c and 0.50 + 27i along c. Depending on the polarisation, it reflects 63% across c and 58% along c, a contrast of 4 points by the unrounded values.", "The absorption of a small sphere of it in water has no strong, clear peak between 0.5 and 5 eV, but rises to 72 μm² per μm³ by 5 eV. The sphere's plasmon needs ε₁ near −3.5 and a small ε₂.", "From 0.3 eV, the lowest energy that is looked at, to 0.91 eV, ε₁ is negative for one polarisation and positive for another, and that is the widest of several such stretches. But to count as hyperbolic it has to be larger in size than ε₂ in both, and no such range is 0.05 eV wide. Within that stretch it comes nearest at 0.30 eV, where ε is −115 + 125i across c and 53 + 102i along c."]}, "run_times": {"this_property": ["r²SCAN single point with independent-particle optics (10 atoms, 294 k-points, 75 empty bands, k·p interpolation between the k-points): 14 min on 4 vCPUs (AMD EPYC)."]}}